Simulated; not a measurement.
{"formula": "MnPuCl5", "space_group": "C2/c", "property": "relaxed structure and formation energy", "method": {"name": "r²SCAN+U+rVV10 (U = 1.7 eV on Mn)", "program": "dft", "known_error": "On oxides and halides with a U in our tests, it missed measured formation enthalpies by 0.03 eV per atom and volumes by 2% on average."}, "notes": ["A learned potential took the relaxation's first steps, and DFT finished it. No distortion of lower symmetry was looked for, except any that an order of spins or orbitals brings, so the crystal may be unstable against one.", "The values with spin–orbit coupling rest on a further run, with no atom moved and the spins started along c. All the others leave it out. With Pa to Cm we haven't tested the coupling's effect on the formation energy against measurement, and it can differ much between functionals and between programs.", "The hull is built from a list of measured and predicted phases of these elements, in the same method. Most of those were relaxed by a learned potential and then loosely by DFT, which in a few left the potential's cell as it was.", "The energies of the metals with a U, and of O₂, F₂ and Cl₂, each have a shift that is fitted to measured formation enthalpies.", "The density takes Pu's mass number as 244.", "A label such as Cl1 counts that element's sites, in the structure's order.", "Our list of phases has no other structure of this formula, so none was compared.", "A partly filled 5f shell has several states in r²SCAN, and a calculation can end in one that is up to 0.1 eV per atom above the lowest, with another gap and another ranking of the magnetic orders.", "The moments on plutonium are the spins alone, without the orbital moment, which opposes the spin and is usually as large or larger. The real moments on plutonium, and their order, may be quite different, or they may vanish. With five 5f electrons plutonium's real moment is about 1 μB at most, and with six it is zero, so a larger spin here doesn't mean a larger real moment.", "Plutonium has no stable isotope, so this crystal is radioactive.", "With spin–orbit coupling a gap in r²SCAN+U+rVV10 is usually too narrow, so it needn't be nearer the real one than the gap without.", "r²SCAN+U+rVV10 can choose the wrong magnetic order, or give one to a crystal that really has none."], "caution": "Some of these results are doubtful; see the notes after them.", "structure": {"cell": {"a": 10.416, "b": 8.817, "c": 10.442, "beta": 118.2}, "sites": [["Mn", "4e", 0, 0.1702, 0.25], ["Pu", "4c", 0.25, 0.25, 0], ["Cl", "4e", 0, 0.6945, 0.25], ["Cl", "8f", 0.1224, 0.3351, 0.1631], ["Cl", "8f", 0.1632, 0.0453, 0.4684]], "relaxed_in": "r²SCAN+U+rVV10 (U = 1.7 eV on Mn)", "before_relaxation": {"source": "a calculated one from the Alexandria database", "space_group": "C2/c", "cell": {"a": 10.649, "b": 10.017, "c": 10.212, "beta": 119.55}, "sites": [["Mn", "4e", 0, 0.1353, 0.25], ["Pu", "4c", 0.25, 0.25, 0], ["Cl", "4e", 0, 0.6829, 0.25], ["Cl", "8f", 0.1202, 0.2853, 0.1691], ["Cl", "8f", 0.1691, 0.0122, 0.4601]]}}, "values": {"formation_energy_eV_per_atom": -1.965, "energy_above_hull_meV_per_atom": 125, "band_gap_eV": 0.95, "gap_is_direct": true, "least_direct_gap_eV": 0.95, "density_g_per_cm3": 3.74, "volume_Å3_per_atom": 30.19, "magnetic_order": "ferromagnetic", "kind_of_order_is_decided_in_this_method": true, "net_moment_μB_per_formula_unit": 10.0, "formation_energy_with_spin_orbit_eV_per_atom": -1.947, "band_gap_with_spin_orbit_eV": 0.78, "dimensions_of_bonding": 3, "is_polar": false, "nearest_neighbours_Å": {"Mn–Cl": 2.37, "Pu–Cl": 2.71}, "neighbours": {"Mn": "4 Cl (2 at 2.37 and 2 at 2.38 Å) [MnCl₄ tetrahedron, angles 101 to 125°]", "Pu": "6 Cl (2 at 2.71 and 4 at 2.72 Å) [PuCl₆ octahedron, angles 84 to 96°]", "Cl1": "2 Pu at 2.72 Å (159° apart)", "Cl2": "1 Mn at 2.38 Å and 1 Pu at 2.71 Å", "Cl3": "1 Mn at 2.37 Å and 1 Pu at 2.72 Å"}, "lowest_mixture_of_other_formulas": [{"formula": "PuCl3", "space_group": "P6_3/m", "share_of_atoms": 0.571, "formation_energy_eV_per_atom": -2.43, "structure_is_from": "the Materials Project"}, {"formula": "MnCl2", "space_group": "R-3m", "share_of_atoms": 0.429, "formation_energy_eV_per_atom": -1.635, "structure_is_from": "the Materials Project"}], "energy_above_that_mixture_meV_per_atom": 125}, "notes_on_the_results": {"notes": ["The crystal's relaxation moved far from the starting structure.", "Through its 4 Cl, Mn shares corners with 4 Pu. Through its 6 Cl, Pu shares corners with 4 Mn and 2 Pu (Pu–Cl–Pu 159°).", "The formation energy is relative to Mn's fitted energy, distorted δ-Pu (not its usual form, antiferromagnetic in r²SCAN+rVV10, unlike the real metal) and Cl₂'s fitted energy.", "Occupations of the d shells' natural orbitals, out of 1 for each spin, with U = 1.7 eV on Mn: Mn, majority 1.00 × 2, 0.99 × 3 and minority 0.08, 0.07, 0.06, 0.04, 0.03.", "The band gap is direct, at the zone-boundary point k = (0.5, 0.5, −0.5). Both edges of the gap belong to the majority spin. The valence bands are as high at Γ, to within 0.01 eV. r²SCAN puts the filled 5f levels of plutonium too high and the empty ones too low, so the real gap may be much wider than r²SCAN's, as it was by 1.5 to 2 eV in our tests of three dioxides. Here k is in the reciprocal axes of the conventional cell."]}, "run_times": {"relaxation_and_ground_state": ["The learned potential PET-OMat, first guess at the structure, which DFT may not use (14 atoms): 7 s on 4 vCPUs (AMD EPYC).", "r²SCAN+U+rVV10 single point, 26 runs (spin-polarised): from 32 s (14 atoms, 40 k-points, light settings) to 11 min (28 atoms, 24 k-points, light settings) on 16 vCPUs (Intel Xeon), summing to 72 min.", "r²SCAN+U+rVV10 single point, 4 runs (spin-polarised): from 11 min (56 atoms, 32 k-points) to 22 min (28 atoms, 60 k-points) on 32 vCPUs, summing to 58 min.", "r²SCAN+U+rVV10 relaxation, 2 runs (14 atoms, spin-polarised): 4.0 min (50 k-points, 2 steps) and 5.2 min (32 k-points, 10 steps) on 16 vCPUs (Intel Xeon).", "r²SCAN+U+rVV10 relaxation, 2 runs (28 atoms, spin-polarised): 25 min (60 k-points, 4 steps) and 3.9 h (64 k-points, 28 steps) on 32 vCPUs (Intel Xeon).", "r²SCAN+U+rVV10 single point, with its SCF unconverged, 3 runs (spin-polarised): from 3.4 min (14 atoms, 36 k-points, light settings) to 20 min (56 atoms, 12 k-points, light settings) on 16 vCPUs, summing to 29 min.", "r²SCAN+U+rVV10 relaxation, with its SCF unconverged (28 atoms, 64 k-points, spin-polarised): 6.3 min on 16 vCPUs (AMD EPYC).", "r²SCAN+U+rVV10 single point with band energies, 3 runs (14 atoms, spin-polarised): from 85 s (36 k-points, bands at 16 k-points) to 3.5 min (128 k-points, bands at 109 k-points) on 16 vCPUs (Intel Xeon), summing to 8.0 min.", "r²SCAN+U+rVV10+SOC single point with band energies, 2 runs (14 atoms, 36 k-points): 13 min (bands at 16 k-points) and 32 min (with a search for the band edges over many further k-points) on 16 vCPUs (Intel Xeon).", "Together these used 214 vCPU-hours."]}}